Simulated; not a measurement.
{"formula": "Y4PdAg2Ga", "space_group": "R-3m", "property": "plasma frequency and Fermi velocity", "method": {"name": "r²SCAN", "program": "The DFT code and BoltzTraP2 26.3.1", "known_error": "In our tests on 28 metals, its plasma frequencies missed the measured ones by 13% in the median and were mostly too high, most of all in the magnets Fe and FeSn, at 1.7 and 2.6 times the measured."}, "notes": ["BoltzTraP2 interpolated the bands from 826 irreducible k-points. The sums over the Fermi surface are at 300 K, without spin–orbit coupling. The plasma frequency is Drude's, unscreened. All electrons are taken to have one mean free path λ, which isn't calculated. Correlations that make electrons heavier are left out."], "structure": {"cell": {"a": 5.059, "c": 24.832}, "sites": [["Y", "6c", 0, 0, 0.1224], ["Y", "6c", 0, 0, 0.373], ["Pd", "3a", 0, 0, 0], ["Ag", "6c", 0, 0, 0.2469], ["Ga", "3b", 0, 0, 0.5]], "relaxed_in": "r²SCAN", "starting_structure": "a calculated one from the Alexandria database"}, "values": {"plasma_frequency_eV": 4.16, "rms_fermi_velocity_1e5_m_per_s": 4.97, "resistivity_times_mean_free_path_1e-16_ohm_m2": 14.7, "lowest_plasma_frequency_eV": 4.03, "highest_plasma_frequency_eV": 4.22, "resistivity_times_mean_free_path_along_best_axis_1e-16_ohm_m2": 14.3, "resistivity_times_mean_free_path_along_worst_axis_1e-16_ohm_m2": 15.6}, "ground_state": {"method": "r²SCAN", "program": "dft", "energy_above_hull_meV_per_atom": 23, "magnetic_order": "none"}, "notes_on_the_results": {"notes": ["The plasma frequency is 4.22 eV in the ab plane and 4.03 along c, with a root mean square of 4.16. On their own k-mesh, these sums have 0.61 states per eV and atom at the Fermi level.", "The resistivity times λ is 14.3 × 10⁻¹⁶ Ω m² in the ab plane and 15.6 along c, with a harmonic mean of 14.7."]}, "run_times": {"this_property": ["r²SCAN single point with band energies (8 atoms, 256 k-points, bands at 58 k-points): 18 s on 4 vCPUs (AMD EPYC).", "r²SCAN single point with band energies, 6 runs (8 atoms, 256 k-points): from 9 s (bands at 132 k-points) to 20 s (bands at 826 k-points) on 16 vCPUs, summing to 82 s.", "BoltzTraP2, band interpolation and Boltzmann transport, 4 runs (8 atoms, 5 bands): from 5 s (58 irreducible k-points) to 7 s (826 irreducible k-points) on 4 vCPUs (AMD EPYC), summing to 22 s.", "Together these used 25 vCPU-minutes."]}}